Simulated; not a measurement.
{"formula": "Ti3Mo2Pt", "space_group": "Cmmm", "property": "optical response and colour of a metal", "method": {"name": "r²SCAN", "program": "dft", "known_error": "In our tests on 21 metals, its reflectance near 633 nm missed the measured one by 4 percentage points in the median, but by 19 to 28 in copper, TiN and AuAl₂, and in an earlier test by 38 in VN."}, "notes": ["The spectrum is that of independent particles, without local fields or spin–orbit coupling. The free electrons' damping isn't calculated, but taken as 0.1 eV. The transitions between bands are smeared by 0.1 eV, and their lifetimes, which would smooth peaks and dips, are left out.", "A reflectance is a flat surface's at normal incidence, and the colour is that of its mirror reflection in daylight. They and ε are means over polarisations. The film is free-standing and has that mean ε, and the sunlight is AM1.5G. The sphere is far smaller than the wavelength, and a value for a range is a mean over photon energy.", "The lowest plasmon is taken as the first energy at which ε₁ rises through zero with an ε₂ under 2, or under 5 if that zero is sharp. The strongest peak of energy loss can lie far higher. Over 8 eV ε₁ often grazes zero, so the plasmon can be many eV wide, and another zero could have counted. Its energy hasn't been tested against measurement."], "values": {"unscreened_plasma_energy_of_free_electrons_eV": 4.31, "least_unscreened_plasma_energy_over_polarisations_eV": 3.89, "polarisation_of_plasmon_and_onset": "along c", "lowest_plasmon_eV": 11.46, "interband_onset_eV": null, "reflectance_percent": {"450 nm": 54, "550 nm": 57, "633 nm": 61, "650 nm": 61}, "permittivity_at_633_nm": {"ε1": -3.4, "ε2": 26}, "interband_ε2": {"0.5 eV": 94, "0.75 eV": 63, "1 eV": 61, "1.25 eV": 46, "1.5 eV": 32, "2 eV": 25, "3 eV": 19, "5 eV": 12}, "plasmonic_quality_−ε1/ε2_at_633_nm": 0.13, "colour_CIELAB": {"L*": 80, "a*": 2, "b*": 3, "C*": 4}, "sunlight_absorbed_by_an_opaque_piece_percent": 36, "daylight_through_a_10_nm_film_percent": 19, "width_of_hyperbolic_range_eV": 0.0, "absorption_of_a_small_sphere_in_water_um2_per_um3": {"400 to 700 nm": 12, "700 to 1350 nm": 3.7}, "mean_interband_ε2_from_800_to_2500_nm": 56}, "structure": {"cell": {"a": 4.438, "b": 13.329, "c": 6.294}, "sites": [["Ti", "4k", 0, 0, 0.2468], ["Ti", "8n", 0, 0.3345, 0.2442], ["Mo", "2b", 0.5, 0, 0], ["Mo", "2c", 0.5, 0, 0.5], ["Mo", "4i", 0, 0.1683, 0], ["Pt", "4j", 0, 0.1662, 0.5]], "relaxed_in": "r²SCAN", "starting_structure": "a calculated one from the Alexandria database"}, "ground_state": {"method": "r²SCAN", "program": "dft", "energy_above_hull_meV_per_atom": 41, "magnetic_order": "none"}, "notes_on_the_results": {"notes": ["The free electrons' plasma energy is 4.31 eV (4.3 along a, 3.9 along b and 4.7 along c). The plasmon is given for light polarised along c, where the crystal conducts best. That polarisation's ε₁ first rises through zero at 1.60 eV, but with an ε₂ of 28 that is too damped to count as a plasmon. The lowest zero that is sharp, or has little loss, is the plasmon at 11.46 eV.", "For light polarised along c, the ε₂ of the transitions between bands is already over 1 at 0.3 eV, the lowest energy that is looked at, so no onset is given. A clear window, in which it stays under 1 just above the plasmon, is looked for only where the plasmon lies under 5 eV.", "At 633 nm, by axis, ε is −5.6 + 24i along a, −7.1 + 24i along b and 2.5 + 30i along c. Depending on the polarisation, it reflects 61% along a, 62% along b and 59% along c, a contrast of 4 points by the unrounded values.", "The absorption of a small sphere of it in water has no strong, clear peak between 0.5 and 5 eV, but rises to 39 μm² per μm³ by 5 eV. The sphere's plasmon needs ε₁ near −3.5 and a small ε₂.", "From 2.34 eV to 3.04 eV, ε₁ is negative for one polarisation and positive for another, and that is the widest of several such stretches. But to count as hyperbolic it has to be larger in size than ε₂ in both, and no such range is 0.05 eV wide. Within that stretch it comes nearest at 2.46 eV, where ε is 2.2 + 20i along a, 0.27 + 21i along b and −2.5 + 23i along c."]}, "run_times": {"this_property": ["r²SCAN single point with independent-particle optics (12 atoms, 320 k-points, 80-point k-mesh for the optics, 201 bands, k·p interpolation between the k-points): 2.1 min on 4 vCPUs (AMD EPYC)."]}}